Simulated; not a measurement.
{"formula": "Zr2AlSb3", "space_group": "P-4m2", "property": "plasma frequency and Fermi velocity", "method": {"name": "r²SCAN", "program": "The DFT code and BoltzTraP2 26.3.1", "known_error": "In our tests on 28 metals, its plasma frequencies missed the measured ones by 13% in the median and were mostly too high, most of all in the magnets Fe and FeSn, at 1.7 and 2.6 times the measured."}, "notes": ["BoltzTraP2 interpolated the bands from 147 irreducible k-points. The sums over the Fermi surface are at 300 K, without spin–orbit coupling. The plasma frequency is Drude's, unscreened. All electrons are taken to have one mean free path λ, which isn't calculated. Correlations that make electrons heavier are left out."], "values": {"plasma_frequency_eV": 3.72, "rms_fermi_velocity_1e5_m_per_s": 6.11, "resistivity_times_mean_free_path_1e-16_ohm_m2": 23.2, "lowest_plasma_frequency_eV": 1.52, "highest_plasma_frequency_eV": 4.43, "resistivity_times_mean_free_path_along_best_axis_1e-16_ohm_m2": 16.4, "resistivity_times_mean_free_path_along_worst_axis_1e-16_ohm_m2": 137}, "structure": {"cell": {"a": 3.939, "c": 8.789}, "sites": [["Zr", "2g", 0, 0.5, 0.2627], ["Al", "1a", 0, 0, 0], ["Sb", "1b", 0.5, 0.5, 0], ["Sb", "2g", 0, 0.5, 0.6173]], "relaxed_in": "r²SCAN", "starting_structure": "a calculated one, made by putting other elements into a structure from the Materials Project or the Crystallography Open Database and relaxing it with the learned potential PET-OMat"}, "ground_state": {"method": "r²SCAN", "program": "dft", "energy_above_hull_meV_per_atom": 0, "magnetic_order": "none"}, "notes_on_the_results": {"notes": ["The plasma frequency is 4.43 eV in the ab plane and 1.52 along c, with a root mean square of 3.72. On their own k-mesh, these sums have 0.32 states per eV and atom at the Fermi level.", "The resistivity times λ is 16.4 × 10⁻¹⁶ Ω m² in the ab plane and 137 along c, with a harmonic mean of 23.2."]}, "run_times": {"this_property": ["r²SCAN single point with band energies, 2 runs (6 atoms, 294 k-points): 15 s (bands at 72 k-points) and 18 s (bands at 147 k-points) on 4 vCPUs (AMD EPYC).", "r²SCAN single point with band energies (6 atoms, 294 k-points, bands at 320 k-points): 13 s on 16 vCPUs (AMD EPYC).", "BoltzTraP2, band interpolation and Boltzmann transport, 2 runs (6 atoms, 3 bands): 2 s (72 irreducible k-points) and 2 s (147 irreducible k-points) on 4 vCPUs (AMD EPYC).", "Together these used 5.9 vCPU-minutes."]}}